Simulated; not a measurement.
{"formula": "La3Pt2AgIn3", "space_group": "P-62m", "property": "optical response and colour of a metal", "method": {"name": "r²SCAN", "program": "dft", "known_error": "In our tests on 21 metals, its reflectance near 633 nm missed the measured one by 4 percentage points in the median, but by 19 to 28 in copper, TiN and AuAl₂, and in an earlier test by 38 in VN."}, "notes": ["The spectrum is that of independent particles, without local fields or spin–orbit coupling. The free electrons' damping isn't calculated, but taken as 0.1 eV. The transitions between bands are smeared by 0.1 eV, and their lifetimes, which would smooth peaks and dips, are left out.", "A reflectance is a flat surface's at normal incidence, and the colour is that of its mirror reflection in daylight. They and ε are means over polarisations. The film is free-standing and has that mean ε, and the sunlight is AM1.5G. The sphere is far smaller than the wavelength, and a value for a range is a mean over photon energy.", "r²SCAN misplaces the f levels of La, so the transitions from or to them are unreliable.", "The lowest plasmon is taken as the first energy at which ε₁ rises through zero with an ε₂ under 2, or under 5 if that zero is sharp. The strongest peak of energy loss can lie far higher. Over 8 eV ε₁ often grazes zero, so the plasmon can be many eV wide, and another zero could have counted. Its energy hasn't been tested against measurement."], "values": {"unscreened_plasma_energy_of_free_electrons_eV": 3.35, "least_unscreened_plasma_energy_over_polarisations_eV": 2.26, "polarisation_of_plasmon_and_onset": "along c", "lowest_plasmon_eV": 12.05, "interband_onset_eV": null, "reflectance_percent": {"450 nm": 45, "550 nm": 53, "633 nm": 57, "650 nm": 60}, "permittivity_at_633_nm": {"ε1": -5.3, "ε2": 15}, "interband_ε2": {"0.5 eV": 33, "0.75 eV": 32, "1 eV": 29, "1.25 eV": 36, "1.5 eV": 35, "2 eV": 15, "3 eV": 12, "5 eV": 6.6}, "plasmonic_quality_−ε1/ε2_at_633_nm": 0.34, "colour_CIELAB": {"L*": 78, "a*": -1, "b*": 7, "C*": 7}, "sunlight_absorbed_by_an_opaque_piece_percent": 42, "daylight_through_a_10_nm_film_percent": 28, "width_of_hyperbolic_range_eV": 0.0, "absorption_of_a_small_sphere_in_water_um2_per_um3": {"400 to 700 nm": 18, "700 to 1350 nm": 4.3}, "mean_interband_ε2_from_800_to_2500_nm": 33}, "structure": {"cell": {"a": 7.873, "c": 4.118}, "sites": [["La", "3f", 0.4199, 0, 0], ["Pt", "2d", "1/3", "2/3", 0.5], ["Ag", "1a", 0, 0, 0], ["In", "3g", 0.7468, 0, 0.5]], "relaxed_in": "r²SCAN", "starting_structure": "a calculated one from the Open Quantum Materials Database"}, "ground_state": {"method": "r²SCAN", "program": "dft", "energy_above_hull_meV_per_atom": 0, "magnetic_order": "none"}, "notes_on_the_results": {"notes": ["The free electrons' plasma energy is 3.35 eV (2.3 across c and 4.8 along c). The plasmon is given for light polarised along c, where the crystal conducts best. That polarisation's ε₁ first rises through zero at 2.60 eV, but with an ε₂ of 9.7 that is too damped to count as a plasmon. The lowest zero that is sharp, or has little loss, is the plasmon at 12.05 eV.", "Up to 8 eV, the mean ε₂ of the transitions between bands has a local peak of 39 at 1.4 eV. For light polarised along c, the ε₂ of the transitions between bands is already over 1 at 0.3 eV, the lowest energy that is looked at, so no onset is given. A clear window, in which it stays under 1 just above the plasmon, is looked for only where the plasmon lies under 5 eV.", "At 633 nm, by axis, ε is −7.2 + 17i across c and −1.6 + 13i along c. Depending on the polarisation, it reflects 61% across c and 49% along c, a contrast of 12 points.", "The absorption of a small sphere of it in water has no strong, clear peak between 0.5 and 5 eV, but rises to 79 μm² per μm³ by 5 eV. The sphere's plasmon needs ε₁ near −3.5 and a small ε₂.", "From 0.54 eV to 1.48 eV, ε₁ is negative for one polarisation and positive for another, and that is the widest of several such stretches. But to count as hyperbolic it has to be larger in size than ε₂ in both, and no such range is 0.05 eV wide. Within that stretch it comes nearest at 0.72 eV, where ε is 17 + 38i across c and −17 + 23i along c."]}, "run_times": {"this_property": ["r²SCAN single point with independent-particle optics (9 atoms, 396 k-points, 174 bands, k·p interpolation between the k-points): 2.3 min on 4 vCPUs (AMD EPYC)."]}}